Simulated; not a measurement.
{"series": "Ions by the loss of OMe from Si(NMe2)₄₋ₙ(OMe)ₙ, in the gas", "what_changes": "the number of NMe2 ligands that OMe replaces, n", "about": "These values are gathered from the members' own records, and the series may have further members that aren't given here. A pair of members is compared in the methods that have both. The methods disagree on it if two put it in opposite orders, each by more than any stated margin, and it's otherwise too close to tell if one is within that margin. Signs are counted likewise. A percentage is null where the mean size is within the margin. Agreement between methods doesn't show that they're right.", "quantities": [{"quantity": "the threshold at 0 K of dissociative attachment, with the electron on what is lost, in eV", "methods_and_checks": ["A threshold is the least energy that an electron has to bring for the parts at rest, with no barrier or resonance calculated, and a negative one means that the step gives out energy. Single points in PySCF, in a triple-zeta basis with diffuse functions (quadruple zeta for CCSD(T)), on ωB97X-D3(BJ) structures, with a shared spin–orbit shift and, unless the value is vertical, zero-point energy. A member may never have been made. Each ion has the lowest form that any start reached. Other isomers weren't searched for, and may lie lower. Thresholds of attachment aren't checked against measurements."], "members": [{"member": "e⁻ + Si(NMe2)3(OMe) → Si(NMe2)3 + OCH3⁻", "ωB97M-V": 3.77, "PBE0-D3(BJ)": 3.49, "r²SCAN-D4": 3.41, "B2GP-PLYP-D3(BJ)": 3.68}, {"member": "e⁻ + Si(NMe2)(OMe)3 → Si(NMe2)(OMe)2 + OCH3⁻", "ωB97M-V": 3.83, "PBE0-D3(BJ)": 3.57, "r²SCAN-D4": 3.49, "B2GP-PLYP-D3(BJ)": 3.74}, {"member": "e⁻ + Si(OMe)4 → Si(OMe)3 + OCH3⁻", "ωB97M-V": 3.89, "PBE0-D3(BJ)": 3.64, "r²SCAN-D4": 3.57, "B2GP-PLYP-D3(BJ)": 3.81, "CCSD(T)": 3.88}], "agreement": {"margin": 0.05, "all methods": {"on_each_member's_sign": {"agree": 3, "disagree": 0}, "on_each_pair's_order": {"agree": 3, "disagree": 0}}, "PBE0-D3(BJ) against ωB97M-V": {"on_each_member's_sign": {"agree": 3, "disagree": 0}, "on_each_pair's_order": {"agree": 3, "disagree": 0}, "mean_difference": -0.263, "mean_absolute_difference_as_percent_of_the_mean_size": 6.9, "mean_absolute_difference_in_changes_between_members_as_percent_of_their_mean_size": 25.0}, "r²SCAN-D4 against ωB97M-V": {"on_each_member's_sign": {"agree": 3, "disagree": 0}, "on_each_pair's_order": {"agree": 3, "disagree": 0}, "mean_difference": -0.34, "mean_absolute_difference_as_percent_of_the_mean_size": 8.9, "mean_absolute_difference_in_changes_between_members_as_percent_of_their_mean_size": 33.3}, "B2GP-PLYP-D3(BJ) against ωB97M-V": {"on_each_member's_sign": {"agree": 3, "disagree": 0}, "on_each_pair's_order": {"agree": 3, "disagree": 0}, "mean_difference": -0.0867, "mean_absolute_difference_as_percent_of_the_mean_size": 2.3, "mean_absolute_difference_in_changes_between_members_as_percent_of_their_mean_size": 8.3}}}, {"quantity": "the threshold at 0 K of dissociative ionisation, in eV", "methods_and_checks": ["A threshold is the least energy that an electron has to bring for the parts at rest, with no barrier or resonance calculated, and a negative one means that the step gives out energy. Single points in PySCF, in a triple-zeta basis with diffuse functions (quadruple zeta for CCSD(T)), on ωB97X-D3(BJ) structures, with a shared spin–orbit shift and, unless the value is vertical, zero-point energy. A member may never have been made. Each ion has the lowest form that any start reached. Other isomers weren't searched for, and may lie lower. The check that follows covers only the members that are marked as within it. On 16 measured thresholds of dissociative ionisation (of halomethanes, three hydrides and three carbonyls), ωB97M-V is off by a mean of 0.25 eV (2.1%), which passes the limit of 3% that was set beforehand, as do its trends."], "members": [{"member": "e⁻ + Si(NMe2)3(OMe) → Si(NMe2)3⁺ + OCH3 + 2 e⁻", "ωB97M-V": 10.01, "PBE0-D3(BJ)": 9.85, "r²SCAN-D4": 9.81, "B2GP-PLYP-D3(BJ)": 9.98}, {"member": "e⁻ + Si(NMe2)(OMe)3 → Si(NMe2)(OMe)2⁺ + OCH3 + 2 e⁻", "ωB97M-V": 10.8, "PBE0-D3(BJ)": 10.66, "r²SCAN-D4": 10.65, "B2GP-PLYP-D3(BJ)": 10.77}, {"member": "e⁻ + Si(OMe)4 → Si(OMe)3⁺ + OCH3 + 2 e⁻", "ωB97M-V": 11.3, "PBE0-D3(BJ)": 11.18, "r²SCAN-D4": 11.17, "B2GP-PLYP-D3(BJ)": 11.29, "CCSD(T)": 11.45}], "agreement": {"margin": 0.05, "all methods": {"on_each_member's_sign": {"agree": 3, "disagree": 0}, "on_each_pair's_order": {"agree": 3, "disagree": 0}}, "PBE0-D3(BJ) against ωB97M-V": {"on_each_member's_sign": {"agree": 3, "disagree": 0}, "on_each_pair's_order": {"agree": 3, "disagree": 0}, "mean_difference": -0.14, "mean_absolute_difference_as_percent_of_the_mean_size": 1.3, "mean_absolute_difference_in_changes_between_members_as_percent_of_their_mean_size": 3.1}, "r²SCAN-D4 against ωB97M-V": {"on_each_member's_sign": {"agree": 3, "disagree": 0}, "on_each_pair's_order": {"agree": 3, "disagree": 0}, "mean_difference": -0.16, "mean_absolute_difference_as_percent_of_the_mean_size": 1.5, "mean_absolute_difference_in_changes_between_members_as_percent_of_their_mean_size": 5.4}, "B2GP-PLYP-D3(BJ) against ωB97M-V": {"on_each_member's_sign": {"agree": 3, "disagree": 0}, "on_each_pair's_order": {"agree": 3, "disagree": 0}, "mean_difference": -0.0233, "mean_absolute_difference_as_percent_of_the_mean_size": 0.2, "mean_absolute_difference_in_changes_between_members_as_percent_of_their_mean_size": 1.6}}}, {"quantity": "the threshold at 0 K of dissociative attachment, with the electron on what remains, in eV", "methods_and_checks": ["A threshold is the least energy that an electron has to bring for the parts at rest, with no barrier or resonance calculated, and a negative one means that the step gives out energy. Single points in PySCF, in a triple-zeta basis with diffuse functions (quadruple zeta for CCSD(T)), on ωB97X-D3(BJ) structures, with a shared spin–orbit shift and, unless the value is vertical, zero-point energy. A member may never have been made. Each ion has the lowest form that any start reached. Other isomers weren't searched for, and may lie lower. Thresholds of attachment aren't checked against measurements."], "members": [{"member": "e⁻ + Si(NMe2)3(OMe) → Si(NMe2)3⁻ + OCH3", "ωB97M-V": 4.11, "PBE0-D3(BJ)": 3.97, "r²SCAN-D4": 3.93, "B2GP-PLYP-D3(BJ)": 4.25}, {"member": "e⁻ + Si(NMe2)(OMe)3 → Si(NMe2)(OMe)2⁻ + OCH3", "ωB97M-V": 3.9, "PBE0-D3(BJ)": 3.78, "r²SCAN-D4": 3.78, "B2GP-PLYP-D3(BJ)": 4.08}, {"member": "e⁻ + Si(OMe)4 → Si(OMe)3⁻ + OCH3", "ωB97M-V": 3.82, "PBE0-D3(BJ)": 3.71, "r²SCAN-D4": 3.73, "B2GP-PLYP-D3(BJ)": 4.02, "CCSD(T)": 3.99}], "agreement": {"margin": 0.05, "all methods": {"on_each_member's_sign": {"agree": 3, "disagree": 0}, "on_each_pair's_order": {"agree": 2, "disagree": 0, "too_close_to_tell": 1}}, "PBE0-D3(BJ) against ωB97M-V": {"on_each_member's_sign": {"agree": 3, "disagree": 0}, "on_each_pair's_order": {"agree": 3, "disagree": 0}, "mean_difference": -0.123, "mean_absolute_difference_as_percent_of_the_mean_size": 3.1, "mean_absolute_difference_in_changes_between_members_as_percent_of_their_mean_size": 10.3}, "r²SCAN-D4 against ωB97M-V": {"on_each_member's_sign": {"agree": 3, "disagree": 0}, "on_each_pair's_order": {"agree": 2, "disagree": 0, "too_close_to_tell": 1}, "mean_difference": -0.13, "mean_absolute_difference_as_percent_of_the_mean_size": 3.3, "mean_absolute_difference_in_changes_between_members_as_percent_of_their_mean_size": 31.0}, "B2GP-PLYP-D3(BJ) against ωB97M-V": {"on_each_member's_sign": {"agree": 3, "disagree": 0}, "on_each_pair's_order": {"agree": 3, "disagree": 0}, "mean_difference": 0.173, "mean_absolute_difference_as_percent_of_the_mean_size": 4.4, "mean_absolute_difference_in_changes_between_members_as_percent_of_their_mean_size": 20.7}}}]}